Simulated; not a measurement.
{"formula": "SrCaSnCl6", "space_group": "P4_2nm", "property": "electric field gradients and quadrupole couplings", "method": {"name": "r²SCAN+rVV10", "program": "dft", "known_error": "In our tests on 74 crystals, 83 quadrupole couplings of various elements lay typically 10% from the measured ones, and within 25% four times in five, though small ones can be far off."}, "notes": ["The gradients are for atoms at rest. Vzz is the tensor's principal value of largest size. A coupling is the size of eQVzz/h, for the isotope's tabulated quadrupole moment Q (Stone, IAEA, INDC(NDS)-0833, 2021). A site's number counts its element's sites in the structure's order.", "Spin–orbit coupling is left out, which can move the gradients at and beside Sn. In our tests it moved some heavy elements' by next to nothing, and Bi's in Bi₂Se₃ by over half.", "The remaining notes are on the crystal's structure and ground state.", "The gap of a halide in r²SCAN+rVV10 is typically 25 to 35% too narrow, by our tests.", "With spin–orbit coupling a gap in r²SCAN+rVV10 is usually too narrow, so it needn't be nearer the real one than the gap without."], "caution": "Some of these results are doubtful; see the notes after them.", "structure": {"cell": {"a": 6.532, "c": 12.951}, "sites": [["Sr", "2a", 0, 0, 0], ["Ca", "2a", 0, 0, 0.3333], ["Sn", "2a", 0, 0, 0.6671], ["Cl", "4c", 0.1906, 0.1906, 0.4944], ["Cl", "4c", 0.1948, 0.1948, 0.1742], ["Cl", "4c", 0.2036, 0.2036, 0.8314]], "relaxed_in": "r²SCAN+rVV10", "starting_structure": "a calculated one from the Alexandria database"}, "values": {"sites": {"Sr": {"Vzz_1e21_V_per_m2": 2.61, "asymmetry": 0.49, "isotope": "87Sr", "quadrupole_coupling_size_MHz": 19.3, "highest_NQR_line_MHz": 3.15}, "Ca": {"Vzz_1e21_V_per_m2": -0.87, "asymmetry": 0.76, "isotope": "43Ca", "quadrupole_coupling_size_MHz": 0.861, "highest_NQR_line_MHz": 0.173}, "Sn": {"Vzz_1e21_V_per_m2": 1.96, "asymmetry": 0.63}, "Cl1": {"Vzz_1e21_V_per_m2": -5.05, "asymmetry": 0.78, "Vzz_axis": "at right angles to c", "isotope": "35Cl", "quadrupole_coupling_size_MHz": 9.97, "highest_NQR_line_MHz": 5.47}, "Cl2": {"Vzz_1e21_V_per_m2": 5.74, "asymmetry": 0.86, "Vzz_axis": "towards a neighbouring Sn", "isotope": "35Cl", "quadrupole_coupling_size_MHz": 11.3, "highest_NQR_line_MHz": 6.33}, "Cl3": {"Vzz_1e21_V_per_m2": -5.83, "asymmetry": 0.95, "Vzz_axis": "at right angles to c", "isotope": "35Cl", "quadrupole_coupling_size_MHz": 11.5, "highest_NQR_line_MHz": 6.57}}}, "ground_state": {"method": "r²SCAN+rVV10", "program": "dft", "energy_above_hull_meV_per_atom": 64, "magnetic_order": "none"}, "notes_on_the_results": {"notes": ["By Löwdin's projections, Cl1's p orbital along the axis of Vzz holds 1.90 electrons, and the two across it 1.80 each on average; Cl2's p orbital along the axis of Vzz holds 1.75 electrons, and the two across it 1.88 each on average; Cl3's p orbital along the axis of Vzz holds 1.91 electrons, and the two across it 1.80 each on average. These counts move charge from anions to cations, so they compare only between sites with like neighbours, and to about 0.03 electron. In our tests an imbalance of under 0.2 electron followed the gradient poorly.", "Where the asymmetry is near 1, Vzz's sign and axis say little."]}, "run_times": {"this_property": ["r²SCAN+rVV10 single point with electric field gradients (18 atoms, 64 k-points): 40 s on 4 vCPUs (Intel Xeon).", "r²SCAN+rVV10 single point (18 atoms, 64 k-points): 60 s on 4 vCPUs (Intel Xeon).", "Together these used 6.7 vCPU-minutes."]}}